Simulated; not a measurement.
{"formula": "C4H8AsOPS2", "space_group": "P-1", "property": "spin–orbit splittings at the band edges", "method": {"name": "r²SCAN with spin–orbit coupling", "program": "dft", "known_error": "In our tests on 11 semiconductors with no atom heavier than tellurium, r²SCAN's split-off energies were typically 5% under the measured ones (in Carrier and Wei, arXiv:cond-mat/0403409), while its gaps are usually too narrow, and its spin splittings have had only one test against measurement (Sakano et al., arXiv:1205.3005)."}, "notes": ["The bands, and so the gap, were made self-consistent with spin–orbit coupling, with no atom moved.", "The crystal has an inversion, which with time reversal keeps every level twofold, so no band's spins are split.", "Coordinates of k are in the reciprocal axes of the conventional cell.", "The remaining notes are on the crystal's structure and ground state.", "In a crystal of molecules, the gap in r²SCAN+rVV10 was typically 35 to 45% narrower than by G₀W₀ in our tests."], "values": {"r²SCAN_gap_without_the_coupling_eV": 3.36, "r²SCAN_gap_with_the_coupling_eV": 3.35, "valence_top_at": "near k = (0.13, 0.15, −0.08)", "conduction_bottom_at": "near k = (−0.21, 0.35, 0.12)", "valence_spin_splitting_meV": 0, "valence_spin_splitting_coefficient_α_eV_Å": 0, "conduction_spin_splitting_meV": 0, "conduction_spin_splitting_coefficient_α_eV_Å": 0}, "structure": {"cell": {"a": 6.475, "b": 6.742, "c": 10.326, "alpha": 72.2, "beta": 78.77, "gamma": 63.04}, "sites": [["C", "2i", 0.024, 0.3492, 0.3647], ["C", "2i", 0.1772, 0.2112, 0.8421], ["C", "2i", 0.1843, 0.6707, 0.5453], ["C", "2i", 0.4255, 0.1296, 0.7814], ["H", "2i", 0.0907, 0.4477, 0.3977], ["H", "2i", 0.0755, 0.1581, 0.798], ["H", "2i", 0.1316, 0.7822, 0.4443], ["H", "2i", 0.1662, 0.1787, 0.3685], ["H", "2i", 0.1726, 0.1404, 0.9526], ["H", "2i", 0.317, 0.5047, 0.5311], ["H", "2i", 0.4342, 0.168, 0.6703], ["H", "2i", 0.5203, 0.9443, 0.8213], ["As", "2i", 0.3324, 0.6084, 0.8378], ["P", "2i", 0.0294, 0.5209, 0.8154], ["O", "2i", 0.1907, 0.3947, 0.0971], ["S", "2i", 0.3161, 0.8048, 0.6135], ["S", "2i", 0.407, 0.7516, 0.1667]], "relaxed_in": "r²SCAN+rVV10", "starting_structure": "a measured one from the Crystallography Open Database"}, "ground_state": {"method": "r²SCAN+rVV10", "program": "dft", "energy_above_hull_meV_per_atom": 98, "magnetic_order": "none"}, "notes_on_the_results": {"notes": ["Without the coupling, neither edge is a threefold level that lies clear of the other bands, so no split-off energy is given."]}, "run_times": {"this_property": ["r²SCAN single point, 2 runs (34 atoms): 3 s (24 k-points) and 13 s (120 k-points) on 16 vCPUs (AMD EPYC).", "r²SCAN single point with band energies, 3 runs (34 atoms, 24 k-points): from 6 s (bands at 15 k-points) to 12 s (bands at 59 k-points) on 16 vCPUs (AMD EPYC), summing to 30 s.", "r²SCAN+SOC single point with band energies (34 atoms, 24 k-points, with a search for the band edges over many further k-points): 19 s on 16 vCPUs (AMD EPYC).", "Together these used 17 vCPU-minutes."]}}